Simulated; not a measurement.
{"formula": "ErB2C2", "space_group": "P4/mbm", "property": "Seebeck coefficient against doping and temperature", "of": {"carriers": "electrons"}, "method": {"name": "Boltzmann equation at a constant relaxation time, on HSE06's bands without spin–orbit coupling, as our own script fitted them to its levels and r²SCAN's", "program": "Our DFT code and BoltzTraP2 26.3.1", "known_error": "In our tests on five undoped semimetals at 300 K, it had the wrong sign in two, and missed the measured coefficients by 8 to 79 μV/K, while it gave another, Fe₂VAl, a false gap of about 1 eV. In later tests with our DFT code on ScAs and WSi₂, whose bands overlap by over 1 eV, it had the right signs, and missed their small coefficients by up to 7 μV/K. Our only test on a doped crystal whose bands overlap by over 0.1 eV in r²SCAN was Cu₃SbSe₄, which is really a semiconductor, and there it missed measured coefficients by up to 370 μV/K. Those tests were with spin–orbit coupling."}, "notes": ["Each mass is that of one parabolic band with as many electrons and the same conductivity or Seebeck coefficient. Those are of the electrons alone, and count the undoped crystal's own among them.", "The values without an axis are for grains of all orientations side by side.", "While one sign of carrier conducts, the coefficient depends on how the relaxation time changes with energy, and not on its length. The second set of values has scattering in proportion to the density of states, which in doped crystals missed measurements by more, nearly always falling short, and sometimes had the wrong sign. Among undoped semimetals it had the measured sign in CoSi, NbP, NbAs, TaAs and ScAs, but on r²SCAN's bands not in Fe₂VAl.", "Doping only moves the Fermi level in the static crystal's bands, which is crude at 10²¹ per cm³. Phonon drag and polarons are left out, and whether the crystal can be so doped or so heated isn't calculated.", "The remaining notes are on the crystal's structure and ground state.", "Er is calculated as trivalent, with its 4f electrons held in the core, so their moment and levels are left out. Its PAW file is pslibrary's, regenerated with an added f projector that was set by agreement with VASP."], "caution": "Some of these results are doubtful; see the notes after them.", "values": {"net_doping_per_cm3": [1e+18, 1e+19, 1e+20, 1e+21], "seebeck_coefficient_microvolt_per_K": {"300 K": [-5, -5, -5, -4], "600 K": [-9, -9, -9, -8], "900 K": [-12, -12, -12, -11]}, "seebeck_coefficient_with_scattering_by_density_of_states_microvolt_per_K": {"300 K": [-3, -3, -3, -4], "600 K": [-3, -3, -3, -5], "900 K": [-1, -1, -1, -4]}, "seebeck_coefficient_by_axis_microvolt_per_K": {"a": {"300 K": [-1, -1, -1, -1], "600 K": [-3, -3, -3, -3], "900 K": [-4, -4, -4, -4]}, "c": {"300 K": [-12, -12, -12, -8], "600 K": [-22, -22, -21, -17], "900 K": [-27, -27, -27, -23]}}, "conductivity_over_relaxation_time_1e18_per_ohm_m_s": {"300 K": [640, 640, 640, 660], "600 K": [630, 630, 640, 660], "900 K": [630, 630, 630, 650]}, "conductivity_over_relaxation_time_by_axis_1e18_per_ohm_m_s": {"a": {"300 K": [640, 640, 640, 640], "600 K": [640, 640, 640, 640], "900 K": [640, 640, 640, 640]}, "c": {"300 K": [640, 640, 640, 700], "600 K": [630, 630, 640, 690], "900 K": [620, 620, 630, 680]}}, "undoped_seebeck_coefficient_microvolt_per_K": {"300 K": -5, "600 K": -9, "900 K": -12}, "undoped_seebeck_coefficient_with_scattering_by_density_of_states_microvolt_per_K": {"300 K": -3, "600 K": -3, "900 K": -1}, "undoped_seebeck_coefficient_by_axis_microvolt_per_K": {"a": {"300 K": -1, "600 K": -3, "900 K": -4}, "c": {"300 K": -12, "600 K": -22, "900 K": -27}}, "undoped_conductivity_over_relaxation_time_1e18_per_ohm_m_s": {"300 K": 640, "600 K": 630, "900 K": 630}, "undoped_conductivity_over_relaxation_time_by_axis_1e18_per_ohm_m_s": {"a": {"300 K": 640, "600 K": 640, "900 K": 640}, "c": {"300 K": 640, "600 K": 630, "900 K": 620}}, "undoped_carriers_of_each_sign_per_cm3": {"300 K": 3.6e+21, "600 K": 3.7e+21, "900 K": 3.7e+21}, "fermi_level_above_the_conduction_band_bottom_eV": {"300 K": [1.83, 1.83, 1.84, 1.89], "600 K": [1.83, 1.83, 1.83, 1.89], "900 K": [1.83, 1.83, 1.83, 1.89]}, "conductivity_mass_in_electron_masses": {"300 K": [0.28, 0.28, 0.29, 0.3], "600 K": [0.29, 0.29, 0.29, 0.3], "900 K": [0.29, 0.29, 0.29, 0.31]}, "seebeck_mass_in_electron_masses": {"300 K": [0.95, 0.95, 0.93, 0.87], "600 K": [0.9, 0.9, 0.9, 0.87], "900 K": [0.84, 0.84, 0.84, 0.84]}, "highest_power_factor_over_relaxation_time_1e10_W_per_m_K2_s": {"300 K": 1.5, "600 K": 5.1, "900 K": 8.8}, "doping_at_that_power_factor_per_cm3": {"300 K": 1e+17, "600 K": 1e+17, "900 K": 1e+17}, "seebeck_coefficient_at_that_power_factor_microvolt_per_K": {"300 K": -5, "600 K": -9, "900 K": -12}, "overlap_of_these_bands_eV": 2.77}, "structure": {"cell": {"a": 5.317, "c": 3.503}, "sites": [["Er", "2a", 0, 0, 0], ["B", "4h", 0.136, 0.636, 0.5], ["C", "4h", 0.3375, 0.8375, 0.5]], "relaxed_in": "r²SCAN", "starting_structure": "a measured one from the Crystallography Open Database"}, "ground_state": {"method": "r²SCAN", "program": "our DFT code", "energy_above_hull_meV_per_atom": 0, "magnetic_order_without_4f_moments": "none"}, "notes_on_the_results": {"notes": ["The bands are r²SCAN's, corrected by a fit to HSE06's own levels at 64 k-points. Near the edges the fit misses a point that is left out of it by about 1 meV, on average.", "The bands have an overlap of 2.77 eV, against an overlap of 2.48 eV in r²SCAN. A narrow gap or an overlap can change much with the method, and these results with it. The 4f electrons of Er are held in the core. That leaves out their moments, which would scatter the carriers, and their levels, which may lie in the gap and trap them.", "Within 0.3 eV of their bottom, the conduction bands have minima at R (2 valleys). Valleys with a barrier of under 15 meV between them count as one.", "These bands leave out spin–orbit coupling, which our DFT code can't give with the PAW files that we made to hold 4f in the core. It would change the coefficient wherever it splits or moves a band's edge. In VASP's r²SCAN, the bands have an overlap of 2.47 eV with it, and an overlap of 2.42 eV without.", "BoltzTraP2 interpolated the bands from 781 k-points that symmetry leaves distinct, and misses further points in and around the overlap by about 11 meV.", "If the real crystal has a gap, even HSE06 may leave it too narrow or closed, since the structure was relaxed without one, which can move the bonds that set it.", "The undoped crystal's own electrons and holes change the coefficient by 10 μV/K or more up to 10²⁰ per cm³ at 300 K, up to 10²¹ at 600 K and up to 10²¹ at 900 K, and the second set's often at heavier doping and lower temperature too. Those values hang on the overlap, and on giving electrons and holes the same relaxation time.", "The undoped values hang on the overlap, and the coefficient above all on the assumption that electrons and holes have the same relaxation time.", "The highest power factor is sought among the dopings of 10¹⁷ to 10²¹ per cm³ that give the coefficient the carriers' own sign, and leave the Fermi level within 0.5 eV of the overlap. At 300, 600 and 900 K it is still rising at one of those limits. At 300, 600 and 900 K its coefficient is under 100 μV/K in size, so the carriers' own conduction of heat would leave a poor thermoelectric."]}, "run_times": {"this_property": ["Our DFT code, r²SCAN single point with band energies, 3 runs (10 atoms, 504 k-points): from 5 s (bands at 16 k-points) to 15 s (bands at 27 k-points) on 4 vCPUs, summing to 35 s.", "Our DFT code, r²SCAN single point with band energies, 3 runs (10 atoms, 504 k-points): from 4 s (bands at 256 k-points) to 7 s (bands at 257 k-points) on 16 vCPUs, summing to 18 s.", "Gaussian-process model of a hybrid's correction to the bands, 3 runs: 1 to 2 s each on 4 vCPUs, summing to 5 s.", "Our DFT code, HSE06 single point with band energies, 2 runs (10 atoms, 64 k-points, light settings): 90 s (bands at 20 k-points) and 1.7 min (bands at 28 k-points) on 16 vCPUs (Intel Xeon).", "BoltzTraP2, band interpolation and Boltzmann transport (10 atoms, 9 bands, 781 irreducible k-points): 35 s on 4 vCPUs (AMD EPYC).", "BoltzTraP2, band interpolation and search for valleys (10 atoms, 9 bands, 781 irreducible k-points): 31 s on 4 vCPUs (AMD EPYC).", "Together these used 63 vCPU-minutes."]}}